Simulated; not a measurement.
{"step": "SiH3N(CH3)2* → N(CH3)2* + SiH3*", "face": "Ti₅Si₃(0001)", "about": "Part of a network of reactions for the thermal atomic layer deposition of Ti5Si3 on itself. The slab was cut from the crystal at rev-vdW-DF2's lattice (a = 7.444, c = 5.105 Å), and is 7.7 Å thick, with its lowest 53% of atoms held and Si and Ti outermost. In rev-vdW-DF2 it had the lowest surface energy of 13 endings of 3 low-index faces that aren't polar, each in its smallest cell, at chemical potentials midway between those of the film's equilibria with its two neighbouring solids. It's a magnet in rev-vdW-DF2, with up to 0.3 μB on an atom, and the learned potentials that proposed its structures take no spin. In rev-vdW-DF2's tests of this slab with Cl, CO and an adatom, a finer k-mesh than the energies' moved an energy of adsorption by up to 0.005 eV (0.2%), and more held layers by 0.08 eV (3.8%), where the percentages are of those energies' mean size. The moments lie in the slab's held underside, and the calculated crystal has none. They vary by a few μB a cell with the method and the k-mesh, at little cost in energy. r²SCAN+rVV10 would make the clean slab a stronger magnet, and 10 meV an atom lower than without spin, but that state isn't used.", "method": "Plane-wave PAW DFT in our DFT code. rev-vdW-DF2 made the structures and vibrations, from starts that learned potentials proposed, and r²SCAN+rVV10, optB88-vdW and RPBE are single points on those structures. optB88-vdW is close kin to rev-vdW-DF2, so their agreement shows little, and RPBE has no dispersion, so it binds large fragments too weakly. A star marks what is adsorbed. Each fragment is alone in its cell on a clean face, where a film that grows is crowded and rough. Energies are electronic, with no zero-point energy unless they say so. The slab is Ti54Si36, with its lowest 48 atoms held, in a cell of 1.44 nm² by 25 Å, with a dipole correction. Its k-mesh is 2×2 shifted for structures and 3×3 shifted for energies, which are extrapolated from a Gaussian smearing of 0.2 eV. Each energy had a search for lower electronic states. rev-vdW-DF2's also tested for a magnet, and the other methods have spin only where it found one. Wavenumbers are with the slab held still, so by the reduced mass the stretch of a bond to one of its atoms is too low, by up to about half where that atom is much the lighter. Reactants and products are each at their lowest found, and apart, from runs that aren't among those timed here. For a metal complex that any cycle doses, a whole silane, H2, O2, O3 and N2O, that is only among the forms in which it lands from the gas. Free molecules and solids were relaxed in rev-vdW-DF2 too, in cells and meshes of their own, and each method has one cutoff for them and the slab. Atoms count as bonded within 1.22 times the sum of their covalent radii plus 0.1 Å, and hollows of different stacking aren't told apart.", "search": "The learned potential PET-MAD began 18 scans and 40 guesses with the bonds half made, and refined the lowest, which it also tried at 24 other places. Another learned potential climbed from 32 copies of the lowest tops. DFT tried 1 of the lowest paths, and a lower one may exist. Moves between sites and conformers are taken to be faster than the step. One calculator jumped between all these structures, which is the likely cause of any warning on its trajectory's energy.", "known_errors": ["Against 15 barriers of small molecules on Ru, Rh, Ir and NiAl, derived from measurements (three are those of functionals that match molecular beams, one of them RPBE), the mean absolute error was 0.41 eV (46% of the mean size) in rev-vdW-DF2, 0.50 (55%) in r²SCAN+rVV10, 0.35 (39%) in optB88-vdW and 0.16 (18%) in RPBE. On average rev-vdW-DF2 put the 7 from the gas 0.56 eV (77%) too low, the 5 splittings on the surface 0.29 eV (31%) too low and the 3 recombinations 0.28 eV (22%) too high. In rev-vdW-DF2, 29 differences between them of over 0.2 eV (0.87 on average) were 58% off, and 86% had the right sign. So rev-vdW-DF2 missed our pass mark (0.2 eV and 25%, with differences under 50% off and 85% right in sign). RPBE met it. Trends between faces are barely tested. No measured case had a halogen, a precursor or a large ligand, or was on Mo or a silicide.", "A random 162 steps were searched again on PET-MAD alone, about three times as hard and from another seed. In rev-vdW-DF2 its top was over 0.1 eV lower (about 14% of a typical barrier) in 24, and that much higher in 11. Only 10 of the lower ones were converged saddles that lead to the products, and those were at most 0.5 eV lower.", "As a test of the program alone, VASP made r²SCAN+rVV10 single points on the same structures for 1099 steps of smaller fragments without spin. Its barriers differed from our DFT code's by a mean 0.004 eV (0.6% of their mean size), and by at most 0.03."], "outcome": "The top is a saddle that was converged on DFT's forces, with a negative curvature along its mode. DFT relaxations from its two sides gave the structures before and after it. Those could stop at 0.05 eV/Å, so either may be a shelf and no true minimum.", "top_above_the_reactants_eV": {"rev-vdW-DF2": 0.6, "r²SCAN+rVV10": 0.73, "optB88-vdW": 0.6, "RPBE": 0.66, "range": "0.13 eV, 20% of their mean size (0.13 eV without RPBE)"}, "top_above_the_free_molecule_eV": {"rev-vdW-DF2": -2.44, "r²SCAN+rVV10": -2.51, "optB88-vdW": -2.37, "RPBE": -1.13, "range": "1.38 eV, 65% of their mean size (0.14 eV without RPBE)", "signs": "agree"}, "reaction_energy_eV": {"rev-vdW-DF2": -0.5, "r²SCAN+rVV10": -0.51, "optB88-vdW": -0.42, "RPBE": -0.2, "range": "0.31 eV, 76% of their mean size (0.09 eV without RPBE)", "signs": "agree"}, "rates": {"about": "By transition-state theory, at kT/h over the highest in free energy of the top and the two sides, with no tunnelling, diffusion or count of equivalent paths. Where two fragments meet, a constant is per site, and is to be multiplied by both coverages. The adsorbate's atoms vibrate harmonically on a rigid slab, with imaginary modes and those under 50 cm⁻¹ raised to that, which understates the entropy of what is loosely bound.", "°C": [200, 300, 400], "forward": {"rev-vdW-DF2_zero_point_change_to_the_top_eV": -0.06, "rev-vdW-DF2_prefactor_over_the_top_at_300_°C_per_s": "9.4e+12", "log10_rate_constant_per_s": {"rev-vdW-DF2": [7.1, 8.2, 9.0], "r²SCAN+rVV10": [5.7, 7.0, 8.0], "optB88-vdW": [7.2, 8.2, 9.0], "RPBE": [6.5, 7.7, 8.5], "range": [1.5, 1.2, 1.0], "range_without_RPBE": [1.5, 1.2, 1.0]}}, "backward": {"rev-vdW-DF2_zero_point_change_to_the_top_eV": 0.02, "rev-vdW-DF2_prefactor_over_the_top_at_300_°C_per_s": "1.3e+13", "log10_rate_constant_per_s": {"rev-vdW-DF2": [1.2, 3.3, 4.8], "r²SCAN+rVV10": [-0.3, 2.0, 3.7], "optB88-vdW": [2.1, 4.1, 5.4], "RPBE": [3.7, 5.4, 6.5], "range": [4.0, 3.4, 2.8], "range_without_RPBE": [2.4, 2.1, 1.7]}}, "from_the_gas": {"about": "Of an ideal gas that is trapped at every collision, and then either leaves or takes this step, on 15 sites a nm².", "collisions_per_site_and_s_at_10_Pa": [9300.0, 8500.0, 7800.0], "log10_chance_per_collision": {"rev-vdW-DF2": [0.0, 0.0, 0.0], "r²SCAN+rVV10": [0.0, 0.0, 0.0], "optB88-vdW": [0.0, 0.0, 0.0], "RPBE": [0.0, 0.0, 0.0], "range": [0.0, 0.0, 0.0], "range_without_RPBE": [0.0, 0.0, 0.0]}}}, "in_rev-vdW-DF2": {"apart": {"SiH3N(CH3)2*": "N to 1 Ti; Si to 3 Ti; H to 1 Ti (×2)", "N(CH3)2*": "C to 1 Ti (×2); H to 1 Ti (×2); N to 3 Ti", "SiH3*": "Si to 3 Ti; H to 1 Ti (×2)"}, "along_the_path": {"before": {"eV_against_the_top_on_the_structures_mesh": -0.6, "parting_N5–Si10_Å": 1.86, "bonded": "N to 1 Ti; Si to 3 Ti; H to 1 Ti (×2)"}, "top": {"eV_against_the_top_on_the_structures_mesh": 0.0, "parting_N5–Si10_Å": 3.19, "bonded": "N to 1 Si and 1 Ti; Si to 3 Ti; H to 1 Ti (×2)"}, "after": {"eV_against_the_top_on_the_structures_mesh": -0.12, "parting_N5–Si10_Å": 3.42, "bonded": "N to 1 Si and 1 Ti; Si to 3 Ti; H to 1 Ti (×2)"}}, "at_the_top": {"bonds_to_the_slab_Å": {"N5–Ti(s)": [2.05], "N5–Si(s)": [2.29], "Si10–Ti(s)": [2.55, 2.55, 2.67], "H12–Ti(s)": [1.96], "H13–Ti(s)": [1.96]}, "own_bonds_Å": {"C1–N5": 1.47, "N5–C6": 1.47, "Si10–H11": 1.5, "Si10–H12": 1.6, "Si10–H13": 1.6}, "bader_charge_e": -1.21, "bader_charges_e": {"C1": 0.3, "N5": -1.15, "C6": 0.3, "Si10": 1.23}, "work_function_eV": {"clean": 4.54, "with_it": 4.32}, "d_band_centre_of_the_bonded_atoms_when_clean_eV": 0.95, "moment_of_the_cell_μB": {"clean": 2.07, "with_it": 2.17}, "largest_move_of_a_slab_atom_Å": 0.28, "wavenumbers_cm-1": "89i 98 143 171 185 197 226 251 269 282 305 500 520 538 574 645 899 1005 1057 1096 1097 1176 1190 1198 1373 1395 1414 1422 1433 1442 1560 1586 2105 2884 2887 2932 2934 3024 3026", "structure_Å": "C1 0.00 0.00 2.65; H2 0.88 0.43 3.17; H3 -0.72 -0.33 3.42; H4 -0.47 0.78 2.04; N5 0.40 -1.14 1.82; C6 1.19 -2.06 2.65; H7 1.63 -2.86 2.04; H8 2.00 -1.52 3.16; H9 0.54 -2.52 3.42; Si10 -2.36 -2.74 1.69; H11 -1.90 -2.47 3.09; H12 -3.80 -2.04 1.79; H13 -2.47 -4.33 1.79; Ti(s) -0.52 -1.68 0.07; Si(s) 1.75 -0.37 0.15; Ti(s) -2.20 -4.49 -0.14; Ti(s) -3.80 -1.72 -0.15"}}, "doubts": ["Some of these results are doubtful; see the notes after them."], "notes_on_the_results": {"doubts": ["SiH3N(CH3)2* has no spin in r²SCAN+rVV10, which would make the slab a stronger magnet. Its energy includes rev-vdW-DF2's change with spin less the clean slab's, of -0.01 eV.", "SiH3N(CH3)2* had the program's warning on its electronic state: unconfirmed state.", "N(CH3)2* has no spin in r²SCAN+rVV10, which would make the slab a stronger magnet. Its energy includes rev-vdW-DF2's change with spin less the clean slab's, of -0.04 eV.", "N(CH3)2* had the program's warning on its electronic state: unconfirmed state.", "SiH3* has no spin in r²SCAN+rVV10, which would make the slab a stronger magnet. Its energy includes rev-vdW-DF2's change with spin less the clean slab's, of -0.02 eV.", "SiH3* had the program's warning on its electronic state: unconfirmed state.", "The top has no spin in r²SCAN+rVV10, which would make the slab a stronger magnet. Its energy includes rev-vdW-DF2's change with spin less the clean slab's, of -0.01 eV.", "The top had the program's warning on its electronic state: unconfirmed state.", "On PET-MAD the molecule broke as it landed in 15 of 112 tries, so it probably also has a faster way to split than this one."]}, "run_times": ["a search for a fragment's poses with the learned potential PET-MAD (103 atoms): 1,254 s on 16 vCPUs (AMD EPYC).", "a search for a step's saddles with the learned potential PET-MAD (103 atoms): 1,413 s on 16 vCPUs (AMD EPYC).", "rev-vdW-DF2 search for a saddle and its ends in our DFT code, with the learned potential PET-MAD choosing the steps (103 atoms): 1,753 s on 16 vCPUs (AMD EPYC).", "rev-vdW-DF2 relaxation of a slab in our DFT code (90 atoms): 360 s on 16 vCPUs (AMD EPYC).", "rev-vdW-DF2 single point on a slab in our DFT code, with a search for lower electronic states, 4 runs (90 to 103 atoms): 38 to 9,352 s each on 16 vCPUs (AMD EPYC, Intel Xeon).", "r²SCAN+rVV10 single point on a slab in our DFT code, with a search for lower electronic states, 2 runs (90 to 103 atoms): 186 to 334 s each on 16 vCPUs (AMD EPYC, Intel Xeon).", "optB88-vdW single point on a slab in our DFT code, with a search for lower electronic states (90 atoms): 889 s on 16 vCPUs (AMD EPYC).", "RPBE single point on a slab in our DFT code, with a search for lower electronic states (90 atoms): 1,175 s on 16 vCPUs (AMD EPYC).", "searches for saddles and their ends with a learned potential, and not DFT (103 atoms): 42 s on one shared H100.", "rev-vdW-DF2 single point on a slab in our DFT code, with a search for lower electronic states (103 atoms): 1,006 s on 32 vCPUs (AMD EPYC).", "optB88-vdW single point on a slab in our DFT code, with a search for lower electronic states (103 atoms): 799 s on 32 vCPUs (AMD EPYC).", "RPBE single point on a slab in our DFT code, with a search for lower electronic states (103 atoms): 660 s on 32 vCPUs (Intel Xeon).", "rev-vdW-DF2 force constants of an adsorbate by finite differences in our DFT code, 3 runs (103 atoms): 843 to 2,135 s each on 16 vCPUs (AMD EPYC, Intel Xeon)."]}